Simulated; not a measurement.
{"formula": "MnB2S4O16", "space_group": "P2_1/c", "property": "electric field gradients and quadrupole couplings", "method": {"name": "r²SCAN+U (U = 1.7 eV on Mn)", "program": "dft", "known_error": "In our tests on 74 crystals, none a known magnet or with a U, 83 quadrupole couplings lay typically 10% from the measured ones, but small ones can be far off, and in four salts with nearly degenerate d orbitals Fe's Mössbauer splittings were mostly 1.6 to 3 times too large."}, "notes": ["The gradients are for atoms at rest. Vzz is the tensor's principal value of largest size. A coupling is the size of eQVzz/h, for the isotope's tabulated quadrupole moment Q (Stone, IAEA, INDC(NDS)-0833, 2021). A site's number counts its element's sites in the structure's order.", "The gradients are those of the magnetic state, whose order, uneven filling of the orbitals or slight distortion can give a site a gradient or an asymmetry that the structure's symmetry forbids. Where it makes a site's atoms differ, the largest is given. An NQR line leaves out the hyperfine field of that order, which would split it.", "The remaining notes are on the crystal's structure and ground state.", "In our tests on oxides of divalent Mn or Ni, the gap in r²SCAN with a U was mostly too narrow, by up to 1.8 eV.", "r²SCAN+U can choose the wrong magnetic order, or give one to a crystal that really has none."], "values": {"sites": {"Mn": {"Vzz_1e21_V_per_m2": 3.78, "asymmetry": 0.49, "isotope": "55Mn", "quadrupole_coupling_size_MHz": 30.2, "highest_NQR_line_MHz": 8.68}, "B": {"Vzz_1e21_V_per_m2": 0.37, "asymmetry": 0.44, "Vzz_axis": "at 81° to its shortest bond (to O)", "isotope": "11B", "quadrupole_coupling_size_MHz": 0.362, "highest_NQR_line_MHz": 0.187}, "S1": {"Vzz_1e21_V_per_m2": -4.68, "asymmetry": 0.44, "isotope": "33S", "quadrupole_coupling_size_MHz": 7.85, "highest_NQR_line_MHz": 4.05}, "S2": {"Vzz_1e21_V_per_m2": -6.62, "asymmetry": 0.14, "isotope": "33S", "quadrupole_coupling_size_MHz": 11.1, "highest_NQR_line_MHz": 5.57}, "O1": {"Vzz_1e21_V_per_m2": 13.8, "asymmetry": 0.02, "isotope": "17O", "quadrupole_coupling_size_MHz": 8.56, "highest_NQR_line_MHz": 2.57}, "O2": {"Vzz_1e21_V_per_m2": 13.8, "asymmetry": 0.04, "isotope": "17O", "quadrupole_coupling_size_MHz": 8.56, "highest_NQR_line_MHz": 2.57}, "O3": {"Vzz_1e21_V_per_m2": 16.0, "asymmetry": 0.43, "isotope": "17O", "quadrupole_coupling_size_MHz": 9.93, "highest_NQR_line_MHz": 2.88}, "O4": {"Vzz_1e21_V_per_m2": 16.2, "asymmetry": 0.44, "isotope": "17O", "quadrupole_coupling_size_MHz": 10.0, "highest_NQR_line_MHz": 2.9}, "O5": {"Vzz_1e21_V_per_m2": 13.9, "asymmetry": 0.19, "isotope": "17O", "quadrupole_coupling_size_MHz": 8.61, "highest_NQR_line_MHz": 2.56}, "O6": {"Vzz_1e21_V_per_m2": 16.4, "asymmetry": 0.4, "isotope": "17O", "quadrupole_coupling_size_MHz": 10.2, "highest_NQR_line_MHz": 2.96}, "O7": {"Vzz_1e21_V_per_m2": 16.4, "asymmetry": 0.41, "isotope": "17O", "quadrupole_coupling_size_MHz": 10.1, "highest_NQR_line_MHz": 2.95}, "O8": {"Vzz_1e21_V_per_m2": 11.8, "asymmetry": 0.2, "isotope": "17O", "quadrupole_coupling_size_MHz": 7.29, "highest_NQR_line_MHz": 2.17}}}, "structure": {"cell": {"a": 8.148, "b": 7.937, "c": 9.979, "beta": 119.12}, "sites": [["Mn", "2a", 0, 0, 0], ["B", "4e", 0.2792, 0.025, 0.6395], ["S", "4e", 0.0415, 0.5866, 0.8552], ["S", "4e", 0.4384, 0.1696, 0.1509], ["O", "4e", 0.0411, 0.744, 0.9264], ["O", "4e", 0.0671, 0.5965, 0.723], ["O", "4e", 0.1395, 0.512, 0.1907], ["O", "4e", 0.1935, 0.0311, 0.4698], ["O", "4e", 0.2928, 0.042, 0.0824], ["O", "4e", 0.3589, 0.1869, 0.7051], ["O", "4e", 0.4144, 0.6103, 0.1889], ["O", "4e", 0.4798, 0.7262, 0.4381]], "relaxed_in": "r²SCAN+U (U = 1.7 eV on Mn)", "starting_structure": "a calculated one from the Open Quantum Materials Database"}, "ground_state": {"method": "r²SCAN+U", "program": "dft", "energy_above_hull_meV_per_atom": 0, "magnetic_order": "antiferromagnetic"}, "notes_on_the_results": {"notes": ["By Löwdin's projections, B's p orbital along the axis of Vzz holds 0.55 electrons, and the two across it 0.58 each on average. These counts move charge from anions to cations, so they compare only between sites with like neighbours, and to about 0.03 electron. In our tests an imbalance of under 0.2 electron followed the gradient poorly."]}, "run_times": {"this_property": ["r²SCAN+U single point with electric field gradients (46 atoms, 72 k-points, spin-polarised): 67 s on 16 vCPUs (AMD EPYC).", "r²SCAN+U single point (46 atoms, 72 k-points, spin-polarised): 1.7 min on 16 vCPUs (AMD EPYC).", "Together these used 45 vCPU-minutes."]}}